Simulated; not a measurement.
{"formula": "In4(P2S6)3", "space_group": "P2_1/c", "property": "relaxed structure and ground state", "method": {"name": "RPBE", "program": "dft", "in_general": "The crystal is relaxed with density functional theory in a plane-wave PAW code, using RPBE, a GGA functional, with spin. DFT starts from a learned potential's guess (PET-MAD or PET-OMat) where that lies near the starting structure, and from the starting structure too where the guess goes far. A few collinear magnetic orders are tried wherever a moment survives, and the relaxation keeps the starting symmetry unless such an order lowers it. All this is at 0 K, for perfectly ordered crystals, without zero-point energy, spin–orbit coupling, a Hubbard U or long-range dispersion forces."}, "notes": ["Its formula, as written here, counts as 2 formula units."], "caution": "Some of these results are doubtful; see the notes after them.", "values": {"volume_Å3_per_atom": 30.42, "density_g_per_cm3": 2.38, "formation_energy_eV_per_atom": -0.333, "band_gap_eV": 1.41, "least_direct_gap_eV": 1.41, "magnetic_order": "none"}, "structure": {"cell": {"a": 8.587, "b": 10.855, "c": 18.907, "beta": 104.87}, "sites": [["In", "4e", 0.002, 0.1483, 0.3241], ["In", "4e", 0.001, 0.179, 0.0092], ["P", "4e", 0.136, 0.0078, 0.8516], ["P", "4e", 0.1363, 0.5141, 0.6816], ["P", "4e", 0.1359, 0.0045, 0.5121], ["S", "4e", 0.1968, 0.5037, 0.581], ["S", "4e", 0.1986, 0.5067, 0.9157], ["S", "4e", 0.1972, 0.172, 0.9097], ["S", "4e", 0.2093, 0.0099, 0.7576], ["S", "4e", 0.2031, 0.6533, 0.0752], ["S", "4e", 0.2083, 0.6467, 0.4125], ["S", "4e", 0.2081, 0.6749, 0.7351], ["S", "4e", 0.213, 0.1393, 0.2421], ["S", "4e", 0.2084, 0.1551, 0.5768]], "relaxed_in": "RPBE", "starting_structure": "a measured one from the Crystallography Open Database", "before_relaxation": {"space_group": "P2_1/c", "cell": {"a": 6.842, "b": 10.528, "c": 18.266, "beta": 107.67}, "sites": [["In", "4e", 0.0017, 0.1505, 0.3237], ["In", "4e", 0.0024, 0.1801, 0.012], ["P", "4e", 0.1702, 0.008, 0.8538], ["P", "4e", 0.1697, 0.5129, 0.6851], ["P", "4e", 0.1706, 0.0023, 0.5161], ["S", "4e", 0.2454, 0.5045, 0.5837], ["S", "4e", 0.2462, 0.5104, 0.918], ["S", "4e", 0.2476, 0.1735, 0.9162], ["S", "4e", 0.2523, 0.0173, 0.7567], ["S", "4e", 0.2518, 0.6574, 0.0814], ["S", "4e", 0.259, 0.6532, 0.4138], ["S", "4e", 0.2588, 0.674, 0.7457], ["S", "4e", 0.261, 0.149, 0.2445], ["S", "4e", 0.2622, 0.155, 0.5847]]}}, "measured": ["Measured at an unlisted temperature: a = 6.842 Å, b = 10.528 Å, c = 18.266 Å and β = 107.67° (Diehl and Carpentier, Acta Crystallographica B 34, 1097, 1978; COD 2106499). The relaxed volume is 35.9% larger. In the measured cell, the relaxed fractional coordinates put the farthest atom 0.35 Å from its measured place. One In atom's 6 nearest S in the measured crystal lie at a mean of 2.66 Å, and in the relaxed one the same atoms lie at a mean of 2.74 Å. One P atom's nearest P in the measured crystal lies at 2.22 Å, and in the relaxed one those two lie 2.26 Å apart. Either the calculation or the measurement may be at fault, since published coordinates are often much less sure than the cell."], "notes_on_the_results": {"notes": ["Relaxed In₄(P₂S₆)₃ (its formula unit is taken as In₂P₃S₉): space group P2_1/c, 56 atoms in the primitive cell, 30.42 Å³ per atom, 2.38 g/cm³", "Neighbours: In1 and In2 have 6 S at 2.62 to 2.91 Å [InS₆ octahedron, angles 79 to 107°]. P1, P2 and P3 have 3 S at 2.03 to 2.10 Å and 1 P at 2.26 Å. S1, S3 and S5 have 1 P at 2.08 to 2.10 Å and 2 In at 2.73 to 2.91 Å. S2, S4, S6, S7, S8 and S9 have 1 P at 2.03 to 2.04 Å and 1 In at 2.62 to 2.68 Å (P–S–In 100 to 109°). The shortest In–In distance is 3.90 Å.", "The strongest bonds, judged by their lengths, form layers, and the shortest contact between those is S–S at 5.22 Å.", "DFT ends in this structure from a learned potential's guess, which lay near the starting structure.", "Formation energy: −0.333 eV per atom, from tetragonal In (space group I4/mmm), black P (space group Cmce; measured enthalpies usually start from red P or else from white P, which lies higher) and orthorhombic S₈ (space group Fddd).", "Magnetism: no moments survive from a start with parallel spins.", "Band gap (RPBE): 1.41 eV, direct, at Γ. The valence bands are as high at the zone-boundary point k = (0.5, 0, 0), to within 0.01 eV. Here k is in the reciprocal axes of the conventional cell."], "on_the_method": {"caveats": ["Its layers, chains or molecules are all but unbound in this functional, so its volume probably depends on where the relaxation stopped."]}}, "run_times": {"this_calculation": ["The learned potential PET-MAD, first guess at the structure, which DFT may not use (56 atoms): 12 s on 4 vCPUs (Intel Xeon).", "RPBE single point (56 atoms, 12 k-points, spin-polarised): 23 s on 16 vCPUs (AMD EPYC).", "RPBE relaxation, 3 runs (56 atoms): from 11 s (9 k-points, 2 steps) to 55 s (12 k-points, 15 steps) on 16 vCPUs, summing to 89 s.", "RPBE single point with band energies, 3 runs (56 atoms, 9 k-points): from 19 s (bands at 10 k-points) to 38 s (bands at 38 k-points) on 16 vCPUs (AMD EPYC), summing to 87 s.", "Together these used 54 vCPU-minutes."]}}